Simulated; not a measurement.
{"formula": "KWO2F3", "space_group": "Imma", "property": "effective masses", "method": {"name": "r²SCAN without spin–orbit coupling or phonons, as the bare bands' conductivity masses, averaged over each edge's carriers at 300 K", "program": "The DFT code and BoltzTraP2 26.3.1"}, "notes": ["A carrier's mass is the harmonic mean over directions.", "The distance to the next band is the least at one k-point, among the states within 0.1 eV of the edge.", "Spin–orbit coupling on its heavy atoms can change the masses markedly.", "Values are capped at 50 mₑ. A heavier mass is only rough, and the interpolation's noise can make it far too light.", "Coordinates of k are in the reciprocal axes of the conventional cell.", "The remaining notes are on the crystal's structure and ground state.", "In a wide-gap oxide of Ti, V, Nb, Ta, Mo or W, the gap in r²SCAN is typically 0 to 15% below the measured edge of absorption, by our tests.", "With spin–orbit coupling a gap in r²SCAN is usually too narrow, so it needn't be nearer the real one than the gap without."], "caution": "Some of these results are doubtful; see the notes after them.", "values": {"electron_mass_mₑ": 4.2, "electron_masses_by_direction_mₑ": {"along a": 2.8, "along b": 4.2, "along c": 7.9}, "electron_density_of_states_mass_mₑ": 7.5, "effective_density_of_conduction_states_at_300_K_per_cm3": 5.1e+20, "conduction_bottom_at": "near k = (0, 0.39, 0)", "distance_to_the_next_conduction_band_eV": 0.04, "hole_mass_mₑ": 3.9, "hole_masses_by_direction_mₑ": {"along a": 1.3, "along c": "over 50", "along b": "over 50"}, "hole_density_of_states_mass_mₑ": 11, "effective_density_of_valence_states_at_300_K_per_cm3": 8.6e+20, "valence_top_at": "zone-boundary point k = (0, 0, 1)", "distance_to_the_next_valence_band_eV": 0.13}, "structure": {"cell": {"a": 5.522, "b": 6.3, "c": 13.047}, "sites": [["K", "4e", 0, 0.25, 0.6316], ["W", "4e", 0, 0.25, 0.1244], ["O", "8i", 0.2412, 0.25, 0.0416], ["F", "4c", 0.25, 0.25, 0.25], ["F", "8h", 0, 0.0426, 0.838]], "relaxed_in": "r²SCAN", "starting_structure": "a calculated one, made by putting other elements into a structure from the Materials Project or the Crystallography Open Database and relaxing it with the learned potential PET-OMat"}, "ground_state": {"method": "r²SCAN", "program": "dft", "energy_above_hull_meV_per_atom": 18, "magnetic_order": "none"}, "notes_on_the_results": {"notes": ["Holes, whose edge lies at the zone-boundary point k = (0, 0, 1): 1.33 mₑ along a, 150 along c and 630 along b, with a harmonic mean of 3.93. Their density-of-states mass, with all bands and valleys, is 10.6 mₑ. At the edge's own wavevector, the next band lies 0.22 eV lower. Among the states within 0.1 eV of the edge, that vertical distance falls to about 0.13 eV."], "on_the_method": {"known_error": "We have no test on bands as narrow as its electrons' and holes', whose masses depend strongly on the functional, and whose real carriers often hop as small polarons."}}, "run_times": {"this_property": ["r²SCAN single point with band energies (14 atoms, 48 k-points, bands at 48 k-points): 20 s on 4 vCPUs (Intel Xeon).", "r²SCAN single point with band energies, 4 runs (14 atoms, 48 k-points): from 11 s (bands at 280 k-points) to 38 s (bands at 320 k-points) on 16 vCPUs, summing to 74 s.", "BoltzTraP2, band interpolation and Boltzmann transport (14 atoms, 7 bands, 544 irreducible k-points): 9 s on 4 vCPUs (AMD EPYC).", "Together these used 22 vCPU-minutes."]}}